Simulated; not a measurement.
{"formula": "AgCu2TaSe4", "space_group": "P-42m", "property": "point defect", "of": {"defect": "Ag on Cu's site"}, "method": {"name": "r²SCAN+rVV10 supercell at one k-point, searched from several starting structures in PBEsol, corrected for its size, and set against HSE06's band edges", "program": "VASP 6.6.1, with our DFT code for the band edges and the permittivity, and pydefect 0.10.1 for the correction"}, "notes": ["Charges from +2 to −2 were calculated, in a supercell of 48 atoms whose images lie 10.0 Å apart. There, at one mean-value k-point, away from Γ, VASP relaxed 15 defect structures with PBEsol, and then, with r²SCAN+rVV10, the best at each charge that the defect held. A relaxation stops, often at its first step in the second functional, once it is predicted to gain under 4 meV more in the first or 8 meV in the second, and that gain is counted. One that runs out of steps may have up to 50 meV left. The size correction (after Kumagai and Oba) uses a static permittivity of 6.1 to 6.7 by axis.", "Where Ag has a partly filled d or f shell, its levels are less sure, since r²SCAN misplaces such a shell.", "An electron that might trap itself beside it wasn't sought. Only the nearest neighbours are listed, so longer bonds may be left out.", "The remaining notes are on the crystal's structure and ground state.", "r²SCAN+rVV10 puts Cu's and Ag's filled d levels too high, so such a compound's gap is typically 0.6 to 1.1 eV too narrow, and can close."], "values": {"host_band_gap_eV": 2.31, "stable_charges": [0], "transition_levels": [], "formation_energy_with_fermi_level_at_valence_band_top_eV": {"0": 0.19}, "formation_energy_with_fermi_level_in_mid_gap_eV": 0.19, "growth_for_these_energies": {"favours_the_defect": "most", "chemical_potentials_from_elements_at_0_K_eV": {"Ag": 0.0, "Cu": -0.31}, "in_equilibrium_with": ["solid Ag₂Se from the Materials Project", "solid CuTaSe₃ (structure by analogy)", "solid Cu₃TaSe₄ from the Materials Project"]}}, "structure": {"cell": {"a": 5.651, "c": 6.056}, "sites": [["Ag", "1a", 0, 0, 0], ["Cu", "2f", 0.5, 0, 0.5], ["Ta", "1c", 0, 0, 0.5], ["Se", "4n", 0.2555, 0.2555, 0.2748]], "relaxed_in": "r²SCAN+rVV10", "starting_structure": "a calculated one, made by putting other elements into a structure from the Materials Project or the Crystallography Open Database and relaxing it with the learned potential PET-OMat"}, "ground_state": {"method": "r²SCAN+rVV10", "program": "our DFT code", "energy_above_hull_meV_per_atom": 0, "magnetic_order": "none"}, "notes_on_the_results": {"notes": ["Aligned by the mean electrostatic potential, HSE06's valence-band top lies 0.43 eV below r²SCAN+rVV10's, and its conduction-band bottom 0.21 eV above r²SCAN+rVV10's, whose gap is 1.68 eV with the supercell's settings. These values leave out spin–orbit coupling, which narrows the ground state's gap by 0.03 eV. Unless it is said below, a deep level stays put while those edges move, so its depth changes by that edge's shift.", "The defect is neutral at every Fermi level, with no level in the gap.", "At a charge of 0, it has 4 Se at 2.60 Å and 2 Ta at 2.92 Å, where Cu had 4 Se at 2.42 Å and 2 Ta at 2.83 Å."], "on_the_method": {"known_error": "This sort of defect wasn't checked systematically, but donors' levels deeper than 0.1 eV were 0.4 eV from measured ones on average, and anion vacancies' 0.6 eV; formation energies were 0.5 eV off for Schottky and Frenkel pairs, nearly all in halides, and a like calculation of neutral oxygen vacancies was 0.8 eV off."}}, "run_times": {"this_property": ["Our DFT code, r²SCAN single point, 2 runs (8 atoms): 6 s (48 k-points) and 15 s (192 k-points) on 4 vCPUs (AMD EPYC).", "Our DFT code, r²SCAN single point with band energies, 2 runs (8 atoms, 48 k-points): 6 s (bands at 13 k-points) and 16 s (bands at 41 k-points) on 4 vCPUs (AMD EPYC).", "Our DFT code, HSE06 single point with band energies (8 atoms, 54 k-points, bands at 8 k-points): 92 s on 16 vCPUs (Intel Xeon).", "Our DFT code, r²SCAN single point with band energies (8 atoms, 5×5×5 k-mesh, bands at 4 k-points): 7 s on 4 vCPUs (AMD EPYC).", "Our DFT code, r²SCAN DFPT Γ-point phonons, permittivity and Born charges with their ground state (8 atoms, 5×5×5 k-mesh, further k-points of its own for the field's response): 52 s on 16 vCPUs (Intel Xeon).", "pydefect, finite-size charge corrections, 13 runs: 1 to 3 s each on 4 vCPUs (AMD EPYC), summing to 27 s.", "Its runs, timed or not, include those on the perfect crystal, and any on an element, but not those behind its hull of competing phases."]}}